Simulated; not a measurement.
{"subject": "A step of wet etching: the W–O bond of WO₂(OH)–OWO₂OH, attacked in water by HF₂⁻, with 2 further water molecules", "context": "The cluster is a free molecule that stands for one site of WO₃, as on the metal in an oxidising bath, with no lattice to hold it. A metal starts with at most four neighbours here, fewer than it has in many solids, and so may react far more easily than its film. Its levels include its uptake of water, which is taken to be fast, so they aren't like for like with a nonmetal's. It can take up only the case's own few waters, which it shares with any second metal, so it may still have too few. The etchant is met in buffered and dilute HF. Clusters and etchants are crossed systematically, so this needn't be a workable etch, and one step's rate isn't a film's etch rate.", "cluster_smiles": "[O]=[W](=[O])([OH])[O:2][W:1](=[O])(=[O])[OH]", "etchant_smiles": "[F-:3].F", "numbered_atoms": "1 is the centre, 2 leaves it, and 3 or an atom like it attacks. Protons on N, O, S and halogens are free to move, so the names are of the starting forms.", "total_charge": -1, "method": {"search": "A learned potential (OrbMol-v2), with a correction for the solvent that we fitted to DFT, searched at random for the complexes, intermediates and saddles, with protons passing directly or by way of the other molecules. It kept only paths on which the named etchant breaks the named bond, though a water may bind the centre too, and which leave the cluster's other bonds whole. So an attack by another of the molecules, on another bond or on a capping group may be faster. It also left out structures with a further bridge to a metal, which can be much lower. Most of that search ran on a quicker network that we taught to copy the potential, which then refined the lowest. A second search tried more of the waters on each metal, and other ways of sharing them and their protons, at the minima and saddles of the likelier paths, and a third did so again at those that then seemed to decide the barrier. DFT converged those that seemed clearly lower, and ωB97M-V chose among them. B3LYP-D4 binds each of a metal's ligands about 10 kJ/mol more weakly than ωB97M-V. That, and its liking for H₃O⁺, were then allowed for in choosing those forms, the paths and the side wells. All structures are closed shells, so no path by way of radicals, or of the solid's own electrons and holes, was searched.", "structures_and_vibrations": "B3LYP-D4 in PySCF, in a C-PCM continuum of water with SMD's radii (but at least 2 Å for metals), then converged the lowest candidates, followed each saddle downhill to both its ends by relaxations in short steps, and gave the vibrations, by differences of its forces. Its basis is def2-SVP on H to F, and def2-TZVP on heavier atoms without the main groups' f functions, with diffuse functions on N, chalcogens and halogens. Every structure, vibration and energy here is from DFT or beyond. ", "energies": "Final energies are single points by PySCF, in the def2-TZVPD basis with density fitting, in SMD's continuum of water at 25 °C, with SMD18's radii for Br and I and at least 2 Å for each metal. Elements past Kr have def2's scalar-relativistic core potentials, and there is no other relativity, no spin–orbit coupling and no counterpoise correction. The second continuum is C-PCM, with 1.2 times the van der Waals radii (1.32 Å for H, and at least 2.4 Å for metals) and no surface tensions. The values in a vacuum are on the same structures. There most ions with two or more negative charges don't bind their last electrons, which only the basis holds in. CCSD(T) is a composite estimate of its basis limit in a vacuum, with ωB97M-V's solvation energy added: Hartree–Fock in quadruple zeta, MP2's correlation extrapolated from triple and quadruple zeta (both by PySCF), and Psi4's DLPNO-CCSD(T) less its local MP2 in triple zeta, with its normal cut-offs, but for a tight one on pairs and looser ones on triples. The bases are jun-cc-pV(n+d)Z for H, B to F and Al to Cl, cc-pwCVnZ for the d block, and aug-cc-pwCVnZ less its highest diffuse shell for the heavier p block, with core potentials from Cu on. The d block's outer cores and the heavier p block's d shells are correlated, and other cores are frozen. On 14 small reactions of ours, the local approximation was 0.014 eV (0.6% of their mean size) from canonical CCSD(T) on average, and at most 0.04 eV (3%), and bound every complex a little too weakly.", "charges_and_bond_orders": "Charges, Wiberg's bond orders (both in intrinsic atomic orbitals) and frontier levels are ωB97M-V's in SMD. Atoms are numbered by their lines in that point's own structure, and angles are in degrees.", "free_energies": "A free energy adds to each method's energy the zero-point and thermal terms of a rigid rotor and harmonic oscillator, with Grimme's free-rotor entropy for soft modes, at 1 mol/L. Each state is the lowest arrangement that was found for it, with no symmetry number or entropy of conformers, so values are for one bond. Changes of conformer and of hydrogen bonds, the moves of protons away from an intermediate's centre or within the reactants' and products' complexes, and a metal's uptake of water are all taken to be fast.", "barriers_and_rates": "The barrier is the largest rise in free energy along the path, from the separate reactants, their complex, or any intermediate that is reached before that rise's top. B3LYP-D4, with estimated thermal terms, judges which minima off the path are so reached. But where such a minimum seemed deep enough to raise the barrier, and its way in lay within about 30 kJ/mol of that top, ωB97M-V at 25 °C settles it for all methods. Every method's barrier is along the path that is lowest by ωB97M-V, which needn't be its own lowest. Rates are Eyring's, with no tunnelling or recrossing. The continuum is that of pure water at 25 °C at every temperature, which is a rough stand-in for a hot or concentrated bath, and its own entropy is counted in the energy. Bringing molecules together costs a gas's entropy here, so a barrier from the separate reactants probably grows too fast with temperature, by roughly 15 kJ/mol in 100 K, and these rates give no reliable activation energy."}, "known_errors": "These calculations missed their check against measurements, in every method. On 31 measured rates of molecules in water, ωB97M-V's barriers are 13 kJ/mol (17%) off on average, which is over a hundredfold in rate. It orders 49 of 53 clearly different pairs of molecules' rates rightly, but its differences are about as far off as the measured ones are large. Against 19 etch rates of Si, Ge and their compounds, each taken as one site's barrier, it's 27 kJ/mol (30%) off, and orders only 16 of 21 clear pairs rightly, so it doesn't predict selectivities. Its 22 activation energies are 30 kJ/mol (51%) too low on average. No molecule tested an oxidation, fluoride's attack on Si, or any bond of Si or Ge but Si–O, and nothing tested HfO₂, ZrO₂, a low-k film or any III–V compound but AlN. For metals, ωB97M-V's barriers are 15 kJ/mol (29%) too low on average for eight exchanges on dissolved Al and Ga. Against nine etch rates of metals' oxides they are 44 (54%) too low, and order only 8 of 14 clear pairs rightly. In our own tests, three new searches in place of the one, with an earlier and less thorough way of following them up, moved 102 barriers by 4 kJ/mol (6%) on average, 13 of them by over 10, and by at most 26. Converging and vibrating the structures again in a triple-zeta basis on every atom moved 21 smaller cases' barriers by 1.2 kJ/mol (1.4%) on average, and by at most 4. The forces leave out the grid's response. Adding it, on a finer grid, moved 34 structures' free energies by 0.3 kJ/mol on average (0.4% of a typical barrier), and by at most 3.", "separate_reactants": {"about": "The zero of every level is the cluster alone at 1 mol/L, and the etchant together with its waters at 1 mol/L, each in the continuum. Its metal has taken up no more water there, so the other levels include any that it then binds. The etchant's waters are arranged as in a further search, for forms with fewer hydrogen bonds, whose softer vibrations lower the free energy. ", "cluster": {"centre": "W6", "centre's_charge": 2.16, "centre's_neighbours": [{"atoms": "W6–O5", "group": "O(W), which leaves", "length_ang": 1.892, "bond_order": 0.8, "charge": -0.81, "hydrogen_bonds_accepted": 0}, {"atoms": "W6–O7", "group": "OH", "length_ang": 1.877, "bond_order": 0.91, "charge": -0.78, "hydrogen_bonds_accepted": 0, "angle_from_the_leaving_atom": 113}, {"atoms": "W6–O8", "group": "O", "length_ang": 1.726, "bond_order": 1.68, "charge": -0.71, "hydrogen_bonds_accepted": 0, "angle_from_the_leaving_atom": 110}, {"atoms": "W6–O9", "group": "O", "length_ang": 1.725, "bond_order": 1.69, "charge": -0.71, "hydrogen_bonds_accepted": 0, "angle_from_the_leaving_atom": 109}], "highest_filled_eV": -11.31, "lowest_empty_eV": 0.129, "imaginary_modes_counted_as_real_per_cm": ["20i"]}, "etchant_with_its_waters": {"molecules": "HF₂⁻ + 2 H₂O", "highest_filled_eV": -11.267, "imaginary_modes_counted_as_real_per_cm": ["16i", "4i"]}}, "mechanism": "binding first: the metal takes a new group, beside its waters or in place of one, and the bond breaks afterwards", "lowest_path_found": [{"point": "the reactants' complex", "molecules": "W₂H₆O₉ + HF₂⁻", "free_energy_at_25_C_kJ_per_mol": {"ωB97M-V": -37.4, "PBE0-D3(BJ)": -32.0, "r²SCAN-D4": -48.0, "LC-ωPBE-D3(BJ)": -34.1, "ωB97M-V in C-PCM": -67.9}, "energy_without_thermal_terms_by_ωB97M-V_kJ_per_mol": -122.5, "centre": "W6", "centre's_charge": 2.06, "centre's_neighbours": [{"atoms": "W6–O5", "group": "O(W), which leaves", "length_ang": 1.991, "bond_order": 0.59, "charge": -0.82, "hydrogen_bonds_accepted": 0}, {"atoms": "W6–O7", "group": "O", "length_ang": 1.734, "bond_order": 1.68, "charge": -0.71, "hydrogen_bonds_accepted": 0, "angle_from_the_leaving_atom": 96}, {"atoms": "W6–O8", "group": "O", "length_ang": 1.734, "bond_order": 1.68, "charge": -0.7, "hydrogen_bonds_accepted": 0, "angle_from_the_leaving_atom": 99}, {"atoms": "W6–O9", "group": "OH", "length_ang": 1.926, "bond_order": 0.79, "charge": -0.82, "hydrogen_bonds_accepted": 0, "angle_from_the_leaving_atom": 152}, {"atoms": "W6–O12", "group": "OH₂", "length_ang": 2.321, "bond_order": 0.23, "charge": -0.74, "hydrogen_bonds_accepted": 0, "angle_from_the_leaving_atom": 79}, {"atoms": "W6–O13", "group": "OH₂", "length_ang": 2.347, "bond_order": 0.22, "charge": -0.75, "hydrogen_bonds_accepted": 0, "angle_from_the_leaving_atom": 82}]}, {"point": "saddle 1", "what": "Between the two ends of its descents, W6–F10 forms.", "unstable_mode_per_cm": "86i", "that_mode_mostly_changes": ["W6–F10"], "free_energy_at_25_C_kJ_per_mol": {"ωB97M-V": -25.8, "PBE0-D3(BJ)": -14.2, "r²SCAN-D4": -35.3, "LC-ωPBE-D3(BJ)": -19.2, "ωB97M-V in C-PCM": -63.9}, "energy_without_thermal_terms_by_ωB97M-V_kJ_per_mol": -117.5, "centre": "W6", "centre's_charge": 2.12, "centre's_neighbours": [{"atoms": "W6–O5", "group": "O(W), which leaves", "length_ang": 1.845, "bond_order": 0.97, "charge": -0.82, "hydrogen_bonds_accepted": 0}, {"atoms": "W6–O7", "group": "O", "length_ang": 1.742, "bond_order": 1.57, "charge": -0.77, "hydrogen_bonds_accepted": 1, "angle_from_the_leaving_atom": 108}, {"atoms": "W6–O8", "group": "O", "length_ang": 1.733, "bond_order": 1.66, "charge": -0.73, "hydrogen_bonds_accepted": 0, "angle_from_the_leaving_atom": 108}, {"atoms": "W6–O9", "group": "OH", "length_ang": 1.895, "bond_order": 0.87, "charge": -0.81, "hydrogen_bonds_accepted": 0, "angle_from_the_leaving_atom": 116}, {"atoms": "W6–F10", "group": "F", "length_ang": 2.89, "bond_order": 0.05, "charge": -0.63, "hydrogen_bonds_accepted": 3, "angle_from_the_leaving_atom": 78}]}, {"point": "intermediate 1", "what": "an intermediate with the bond whole, and a new group other than water on the metal", "molecules": "W₂H₄O₈F⁻ + HF + H₂O", "free_energy_at_25_C_kJ_per_mol": {"ωB97M-V": -54.4, "PBE0-D3(BJ)": -49.1, "r²SCAN-D4": -66.1, "LC-ωPBE-D3(BJ)": -51.4, "ωB97M-V in C-PCM": -86.2}, "energy_without_thermal_terms_by_ωB97M-V_kJ_per_mol": -143.3, "centre": "W6", "centre's_charge": 2.1, "centre's_neighbours": [{"atoms": "W6–O5", "group": "O(W), which leaves", "length_ang": 1.933, "bond_order": 0.71, "charge": -0.83, "hydrogen_bonds_accepted": 0}, {"atoms": "W6–O7", "group": "O", "length_ang": 1.731, "bond_order": 1.69, "charge": -0.7, "hydrogen_bonds_accepted": 0, "angle_from_the_leaving_atom": 100}, {"atoms": "W6–O8", "group": "O", "length_ang": 1.734, "bond_order": 1.68, "charge": -0.7, "hydrogen_bonds_accepted": 0, "angle_from_the_leaving_atom": 98}, {"atoms": "W6–O9", "group": "OH₂", "length_ang": 2.294, "bond_order": 0.24, "charge": -0.74, "hydrogen_bonds_accepted": 0, "angle_from_the_leaving_atom": 80}, {"atoms": "W6–F10", "group": "F", "length_ang": 1.933, "bond_order": 0.59, "charge": -0.57, "hydrogen_bonds_accepted": 0, "angle_from_the_leaving_atom": 153}, {"atoms": "W6–O12", "group": "OH₂", "length_ang": 2.291, "bond_order": 0.24, "charge": -0.75, "hydrogen_bonds_accepted": 0, "angle_from_the_leaving_atom": 84}]}, {"point": "saddle 2", "what": "Between the two ends of its descents, W6–F11 forms and H16 moves from F11 to O1.", "unstable_mode_per_cm": "346i", "that_mode_mostly_changes": ["O1–H16", "F11–H16"], "free_energy_at_25_C_kJ_per_mol": {"ωB97M-V": -42.6, "PBE0-D3(BJ)": -23.5, "r²SCAN-D4": -58.4, "LC-ωPBE-D3(BJ)": -38.5, "ωB97M-V in C-PCM": -91.8}, "energy_without_thermal_terms_by_ωB97M-V_kJ_per_mol": -127.0, "centre": "W6", "centre's_charge": 2.11, "centre's_neighbours": [{"atoms": "W6–O5", "group": "O(W), which leaves", "length_ang": 1.98, "bond_order": 0.62, "charge": -0.82, "hydrogen_bonds_accepted": 0}, {"atoms": "W6–O7", "group": "O", "length_ang": 1.735, "bond_order": 1.65, "charge": -0.73, "hydrogen_bonds_accepted": 0, "angle_from_the_leaving_atom": 98}, {"atoms": "W6–O8", "group": "O", "length_ang": 1.765, "bond_order": 1.5, "charge": -0.78, "hydrogen_bonds_accepted": 1, "angle_from_the_leaving_atom": 94}, {"atoms": "W6–O9", "group": "OH", "length_ang": 1.948, "bond_order": 0.74, "charge": -0.86, "hydrogen_bonds_accepted": 0, "angle_from_the_leaving_atom": 156}, {"atoms": "W6–F10", "group": "F", "length_ang": 2.006, "bond_order": 0.46, "charge": -0.65, "hydrogen_bonds_accepted": 0, "angle_from_the_leaving_atom": 82}, {"atoms": "W6–F11", "group": "F", "length_ang": 2.385, "bond_order": 0.16, "charge": -0.59, "hydrogen_bonds_accepted": 1, "angle_from_the_leaving_atom": 78}], "other_changing_bonds": [{"atoms": "O1–H16", "length_ang": 1.206, "bond_order": 0.42}, {"atoms": "F11–H16", "length_ang": 1.145, "bond_order": 0.4}]}, {"point": "intermediate 2", "what": "an intermediate with the bond whole, and a new group other than water on the metal", "molecules": "W₂H₇O₉F₂⁻", "free_energy_at_25_C_kJ_per_mol": {"ωB97M-V": -88.3, "PBE0-D3(BJ)": -64.7, "r²SCAN-D4": -94.2, "LC-ωPBE-D3(BJ)": -82.6, "ωB97M-V in C-PCM": -136.3}, "energy_without_thermal_terms_by_ωB97M-V_kJ_per_mol": -185.7, "centre": "W6", "centre's_charge": 2.11, "centre's_neighbours": [{"atoms": "W6–O5", "group": "O(W), which leaves", "length_ang": 1.904, "bond_order": 0.79, "charge": -0.83, "hydrogen_bonds_accepted": 0}, {"atoms": "W6–O7", "group": "O", "length_ang": 1.748, "bond_order": 1.6, "charge": -0.78, "hydrogen_bonds_accepted": 0, "angle_from_the_leaving_atom": 97}, {"atoms": "W6–O9", "group": "O", "length_ang": 1.735, "bond_order": 1.65, "charge": -0.73, "hydrogen_bonds_accepted": 0, "angle_from_the_leaving_atom": 100}, {"atoms": "W6–F10", "group": "F", "length_ang": 1.951, "bond_order": 0.56, "charge": -0.59, "hydrogen_bonds_accepted": 0, "angle_from_the_leaving_atom": 156}, {"atoms": "W6–F11", "group": "F", "length_ang": 2.06, "bond_order": 0.38, "charge": -0.63, "hydrogen_bonds_accepted": 1, "angle_from_the_leaving_atom": 83}, {"atoms": "W6–O13", "group": "OH₂", "length_ang": 2.436, "bond_order": 0.16, "charge": -0.7, "hydrogen_bonds_accepted": 1, "angle_from_the_leaving_atom": 82}]}, {"point": "held point 1", "what": "No lower saddle was found for this part, in which W6–O5 breaks. In its place this is the structure relaxed with O5–W6 held apart, from which DFT falls to the bonded side when it's let go.", "force_left_on_that_bond_eV_per_ang": 0.02, "free_energy_at_25_C_kJ_per_mol": {"ωB97M-V": -50.1, "PBE0-D3(BJ)": -30.4, "r²SCAN-D4": -55.0, "LC-ωPBE-D3(BJ)": -45.8, "ωB97M-V in C-PCM": -96.6}, "energy_without_thermal_terms_by_ωB97M-V_kJ_per_mol": -136.9, "centre": "W6", "centre's_charge": 2.19, "centre's_neighbours": [{"atoms": "W6–O5", "group": "O(W), which leaves", "length_ang": 3.659, "bond_order": 0, "charge": -0.74, "hydrogen_bonds_accepted": 0}, {"atoms": "W6–O7", "group": "O", "length_ang": 1.727, "bond_order": 1.68, "charge": -0.72, "hydrogen_bonds_accepted": 0, "angle_from_the_leaving_atom": 173}, {"atoms": "W6–O8", "group": "O", "length_ang": 1.747, "bond_order": 1.57, "charge": -0.73, "hydrogen_bonds_accepted": 1, "angle_from_the_leaving_atom": 76}, {"atoms": "W6–F10", "group": "F", "length_ang": 1.965, "bond_order": 0.53, "charge": -0.61, "hydrogen_bonds_accepted": 0, "angle_from_the_leaving_atom": 65}, {"atoms": "W6–F11", "group": "F", "length_ang": 1.938, "bond_order": 0.59, "charge": -0.58, "hydrogen_bonds_accepted": 0, "angle_from_the_leaving_atom": 86}, {"atoms": "W6–O12", "group": "OH", "length_ang": 1.958, "bond_order": 0.71, "charge": -0.81, "hydrogen_bonds_accepted": 1, "angle_from_the_leaving_atom": 71}], "other_imaginary_modes_counted_as_real_per_cm": ["9i"]}, {"point": "the products' complex", "molecules": "WH₃O₄F₂⁻ + WH₄O₅", "free_energy_at_25_C_kJ_per_mol": {"ωB97M-V": -62.3, "PBE0-D3(BJ)": -45.7, "r²SCAN-D4": -70.4, "LC-ωPBE-D3(BJ)": -57.9, "ωB97M-V in C-PCM": -111.5}, "energy_without_thermal_terms_by_ωB97M-V_kJ_per_mol": -153.3, "centre": "W6", "centre's_charge": 2.15, "centre's_neighbours": [{"atoms": "W6–O5", "group": "OH(W), which leaves", "length_ang": 4.088, "bond_order": 0, "charge": -0.81, "hydrogen_bonds_accepted": 0}, {"atoms": "W6–O7", "group": "OH", "length_ang": 1.964, "bond_order": 0.69, "charge": -0.81, "hydrogen_bonds_accepted": 1}, {"atoms": "W6–O8", "group": "OH₂", "length_ang": 2.367, "bond_order": 0.2, "charge": -0.75, "hydrogen_bonds_accepted": 0}, {"atoms": "W6–O9", "group": "O", "length_ang": 1.734, "bond_order": 1.67, "charge": -0.72, "hydrogen_bonds_accepted": 0}, {"atoms": "W6–F10", "group": "F", "length_ang": 1.939, "bond_order": 0.58, "charge": -0.58, "hydrogen_bonds_accepted": 0}, {"atoms": "W6–F11", "group": "F", "length_ang": 1.998, "bond_order": 0.47, "charge": -0.64, "hydrogen_bonds_accepted": 0}, {"atoms": "W6–O12", "group": "O", "length_ang": 1.76, "bond_order": 1.52, "charge": -0.74, "hydrogen_bonds_accepted": 1}]}], "barrier": {"at_25_C_kJ_per_mol": {"ωB97M-V": 38.2, "PBE0-D3(BJ)": 34.4, "r²SCAN-D4": 39.2, "LC-ωPBE-D3(BJ)": 36.9, "ωB97M-V in C-PCM": 39.7}, "range_over_the_methods_kJ_per_mol": 5.3, "that_range_as_percent_of_ωB97M-V's_barrier": 14, "by_ωB97M-V_it_runs": "from intermediate 2 to held point 1", "its_parts_by_ωB97M-V_kJ_per_mol": {"energy_in_a_vacuum": -0.1, "the_continuum": 49.0, "zero_point_energy": -7.5, "thermal_enthalpy": 0.0, "minus_T_times_entropy": -3.1}, "the_same_rise_by_the_structures'_B3LYP-D4_kJ_per_mol": 40.3}, "rates": [{"celsius": 25, "barrier_by_ωB97M-V_kJ_per_mol": 38.2, "log10_of_the_rate_per_second_with_1_mol_per_L_of_etchant": {"ωB97M-V": 6.1, "PBE0-D3(BJ)": 6.8, "r²SCAN-D4": 5.9, "LC-ωPBE-D3(BJ)": 6.3, "ωB97M-V in C-PCM": 5.8}}, {"celsius": 80, "barrier_by_ωB97M-V_kJ_per_mol": 38.2, "log10_of_the_rate_per_second_with_1_mol_per_L_of_etchant": {"ωB97M-V": 7.2, "PBE0-D3(BJ)": 7.8, "r²SCAN-D4": 7.1, "LC-ωPBE-D3(BJ)": 7.4, "ωB97M-V in C-PCM": 7.0}}], "net_reaction": {"about": "That bond's reaction with the neutral reagent, between separate molecules in the continuum with no explicit water, each at 1 mol/L but for water, which is pure. Against eight measured equilibria, ωB97M-V's net reactions are 28 kJ/mol (109%) too favourable for the four in which HF replaces a borate's OH, and 6 (47%) off on average for the rest. Against the NBS tables (Wagman et al., J. Phys. Chem. Ref. Data 11, Suppl. 2, 1982), ωB97M-V in SMD hydrates a lone HF 14 kJ/mol (43%) too weakly, and a water 4 kJ/mol (16%) too strongly, which by itself makes the side with HF too high.", "smiles": "F + [O]=[W](=[O])([OH])[O][W](=[O])(=[O])[OH] >> [O]=[W](=[O])([OH])[F] + [O]=[W](=[O])([OH])[OH]", "free_energy_at_25_C_kJ_per_mol": {"ωB97M-V": -12.1, "PBE0-D3(BJ)": -7.8, "r²SCAN-D4": -14.9, "LC-ωPBE-D3(BJ)": -10.4, "CCSD(T)": 1.3, "ωB97M-V in C-PCM": -11.5}, "energy_without_thermal_terms_by_ωB97M-V_kJ_per_mol": -3.3}, "other_saddles_or_held_points": {"about": "These are the structures' own B3LYP-D4 energies, with no thermal terms, above the reactants' complex. None is on the paths above.", "list": [{"between": ["intermediate 2", "an intermediate with the bond whole, and a new group other than water on the metal"], "is_a_saddle": true, "energy_kJ_per_mol": -2.7, "changing_bonds_ang": ["O–H 1.19", "O–H 1.23"]}, {"between": ["intermediate 1", "an intermediate with the bond whole, and a new group other than water on the metal"], "is_a_saddle": true, "energy_kJ_per_mol": 16.2, "changing_bonds_ang": ["W–F 3.32"]}, {"between": ["the products' complex", "an intermediate with the bond whole, and a new group other than water on the metal"], "is_a_saddle": false, "energy_kJ_per_mol": 17.4, "changing_bonds_ang": ["O–W 3.66"]}, {"between": ["intermediate 1", "an intermediate with the bond whole, and a new group other than water on the metal"], "is_a_saddle": true, "energy_kJ_per_mol": 26.9, "changing_bonds_ang": ["O–H 1.37", "O–H 1.27", "F–H 1.03", "F–H 1.67", "O–H 1.16"]}, {"between": ["the products' complex", "an intermediate with the bond whole, and a new group other than water on the metal"], "is_a_saddle": true, "energy_kJ_per_mol": 38.3, "changing_bonds_ang": ["O–W 3.25"]}]}, "starts_in_the_search": 9351, "doubts": ["Some of these results are doubtful; see the notes after them."], "series": ["MO₂(OH)–OMO₂OH, in which what changes is the element M", "WO₂(OH)–OWO₂OH with each etchant"], "structures_ang": {"the separate cluster": ["O -0.228 2.588 -0.839", "W -0.956 1.049 -1.123", "O -0.570 0.574 -2.736", "O -2.811 1.260 -0.918", "O -0.239 -0.227 0.076", "W 1.154 -0.671 1.278", "O 2.332 -1.953 0.576", "O 2.083 0.738 1.639", "O 0.449 -1.233 2.748", "H -3.438 0.774 -1.482", "H 2.223 -2.899 0.780"], "the reactants' complex": ["O 2.849 2.582 1.280", "W 1.963 1.228 0.641", "O 2.326 1.095 -1.189", "O 2.470 -0.225 1.455", "O 0.161 1.448 0.973", "W -1.612 0.567 1.193", "O -2.547 2.008 0.959", "O -1.578 0.341 2.911", "O -2.916 -0.778 0.744", "F -0.106 -1.852 -1.542", "F 1.962 -1.215 -2.319", "O -1.328 0.422 -1.106", "O -0.282 -1.362 1.052", "H 2.223 0.212 -1.650", "H 0.999 -1.536 -1.965", "H -0.905 -0.430 -1.397", "H -0.765 1.129 -1.463", "H -3.372 -0.693 -0.109", "H 0.620 -1.263 1.409", "H -0.161 -1.680 0.121"], "saddle 1": ["O -2.078 0.311 -2.640", "W -0.817 0.882 -1.598", "O 0.358 1.565 -2.678", "O -1.735 2.455 -0.965", "O 0.126 -0.846 -1.306", "W 1.534 -1.760 -0.541", "O 2.530 -0.615 0.315", "O 2.496 -2.421 -1.822", "O 1.064 -3.245 0.537", "F -0.193 -1.294 1.728", "F 0.288 0.761 2.708", "O -1.861 -0.020 0.227", "O 0.619 1.593 0.112", "H 0.103 -0.179 2.326", "H 0.550 -2.924 1.313", "H -1.220 3.092 -0.444", "H -1.279 -0.574 0.821", "H -2.305 0.628 0.797", "H 1.484 1.141 0.069", "H 0.335 1.449 1.042"], "intermediate 1": ["O -0.514 2.396 -2.885", "W 0.062 1.062 -1.908", "O 0.400 -0.307 -2.966", "O 1.578 1.541 -1.078", "O -1.241 0.622 -0.628", "W -1.745 -0.528 0.842", "O -2.049 -2.004 -0.009", "O -3.325 0.129 1.121", "O -0.764 1.181 2.016", "F -1.516 -1.274 2.610", "F 1.504 2.368 1.178", "O 0.470 -1.114 0.805", "O 1.176 -2.429 -1.375", "H 1.568 2.046 0.207", "H -0.632 1.010 2.963", "H 1.108 -0.390 0.906", "H 0.064 1.618 1.697", "H 0.762 -1.630 -0.008", "H 0.959 -1.743 -2.049", "H 2.135 -2.554 -1.439"], "saddle 2": ["O -1.516 0.302 -1.617", "W -0.060 1.242 -1.103", "O -0.645 2.866 -1.001", "O 0.861 1.449 -2.782", "O -0.149 0.663 0.675", "W -0.583 -0.847 1.880", "O 0.405 -0.386 3.229", "O 0.425 -1.999 1.002", "O -1.692 -2.242 2.667", "F -2.168 0.306 2.306", "F -2.079 -1.233 0.063", "O 1.138 -0.780 -1.273", "O 1.988 1.830 -0.321", "H 1.513 0.802 -3.093", "H -2.445 -1.932 3.194", "H -1.860 -0.523 -0.807", "H 0.915 -1.298 -2.064", "H 0.950 -1.374 -0.499", "H 2.270 1.370 0.488", "H 2.733 1.783 -0.944"], "intermediate 2": ["O 2.900 1.240 0.791", "W 1.865 -0.153 0.663", "O 2.868 -1.351 -0.110", "O 2.018 -0.706 2.521", "O 0.788 0.342 -0.845", "W -0.585 0.503 -2.155", "O -0.488 2.234 -2.372", "O 0.115 1.033 1.635", "O 0.234 -0.150 -3.539", "F -2.397 0.391 -2.867", "F -1.251 -1.251 -1.304", "O 0.148 -1.746 0.820", "O -1.908 1.122 -0.205", "H -2.337 1.991 -0.284", "H 1.488 -1.460 2.822", "H -0.445 -1.670 0.027", "H 0.475 -2.659 0.829", "H -0.184 0.695 2.494", "H -2.617 0.495 0.019", "H -0.685 1.101 1.059"], "held point 1": ["O 1.982 -0.436 2.751", "W 1.329 -0.220 1.153", "O 2.978 -0.629 0.190", "O 2.378 1.902 0.974", "O 0.388 -1.650 0.851", "W -2.835 -0.849 -0.686", "O -4.258 -0.504 -1.601", "O -2.407 0.605 0.183", "O -0.080 1.036 1.530", "F -2.232 -2.704 -0.921", "F -3.639 -1.683 0.867", "O -1.418 -0.534 -2.001", "O 0.857 0.467 -1.035", "H 3.340 1.901 1.107", "H 2.944 -0.505 -0.772", "H 2.022 2.585 1.565", "H -0.924 0.923 1.030", "H -1.244 -1.247 -2.636", "H 0.002 0.110 -1.406", "H 0.816 1.431 -1.141"], "the products' complex": ["O 3.573 1.668 -0.723", "W 2.292 0.972 0.219", "O 2.032 -0.617 -0.455", "O 3.247 1.009 1.888", "O 0.891 2.138 -0.229", "W -2.293 -0.383 -0.690", "O -1.291 -1.133 0.824", "O -0.317 -0.867 -1.901", "O -3.860 -0.180 0.024", "F -2.839 -0.125 -2.532", "F -2.465 -2.312 -1.182", "O -1.529 1.186 -0.467", "O 0.714 0.256 1.805", "H -0.042 -0.295 1.443", "H 0.520 -0.814 -1.381", "H -1.346 -2.090 0.965", "H -0.054 1.791 -0.286", "H -0.331 -1.757 -2.287", "H 0.303 0.963 2.327", "H 2.795 0.589 2.639"]}, "notes_on_the_results": {"doubts": ["The highest point of the climb is held point 1, and no saddle, so the barrier is only a rough one."]}, "run_times": ["search by a learned potential (OrbMol-v2) plus a model of solvation, 7 runs (9 to 20 atoms): 97 to 2,063 s each on 16 vCPUs (AMD EPYC, Intel Xeon).", "convergence of saddles, with the descents to their ends, by B3LYP-D4 in C-PCM water, in PySCF, 14 runs (20 atoms): 325 to 1,417 s each on 8 vCPUs (AMD EPYC, Intel Xeon).", "relaxation of the lowest candidates by B3LYP-D4 in C-PCM water, in PySCF, 11 runs (11 to 20 atoms): 274 to 781 s each on 8 vCPUs (AMD EPYC, Intel Xeon).", "vibrations by B3LYP-D4 in C-PCM water, in PySCF, 13 runs (11 to 20 atoms): 156 to 1,477 s each on 16 vCPUs (AMD EPYC, Intel Xeon).", "def2-TZVPD single points in PySCF, in four functionals in SMD water, and in ωB97M-V also in C-PCM and a vacuum, 24 runs (2 to 20 atoms): 11 to 2,238 s each on 4 vCPUs (AMD EPYC, Intel Xeon).", "relaxed scan of a bond by B3LYP-D4 in C-PCM water, in PySCF (20 atoms): 816 s on 8 vCPUs (Intel Xeon).", "relaxation of the lowest candidates by B3LYP-D4 in C-PCM water, in PySCF, 6 runs (2 to 9 atoms): 12 to 82 s each on 4 vCPUs (AMD EPYC).", "vibrations by B3LYP-D4 in C-PCM water, in PySCF, 6 runs (2 to 9 atoms): 7 to 95 s each on 4 vCPUs (AMD EPYC).", "search by a learned potential (OrbMol-v2) plus a model of solvation, 3 runs (2 to 7 atoms): 11 to 144 s each on 4 vCPUs (AMD EPYC)."]}